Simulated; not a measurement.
{"formula": "Hg5Te4S", "space_group": "R3m", "property": "a calculation that gave no result", "of": {"calculation": "the study of a defect", "settings": {"put": "vacancy", "on": "S", "light": true}}, "method": {"name": "the study of a defect, for the crystal as relaxed in r²SCAN+rVV10", "program": "dft"}, "caution": "The crystal's structure or ground state is in some doubt; see the notes after the results.", "structure": {"cell": {"a": 4.53, "c": 55.433}, "sites": [["Hg", "3a", 0, 0, 0], ["Hg", "3a", 0, 0, 0.1949], ["Hg", "3a", 0, 0, 0.3904], ["Hg", "3a", 0, 0, 0.5973], ["Hg", "3a", 0, 0, 0.7925], ["Te", "3a", 0, 0, 0.1443], ["Te", "3a", 0, 0, 0.5467], ["Te", "3a", 0, 0, 0.742], ["Te", "3a", 0, 0, 0.9489], ["S", "3a", 0, 0, 0.3444]], "relaxed_in": "r²SCAN+rVV10", "starting_structure": "a calculated one from the Alexandria database"}, "ground_state": {"method": "r²SCAN+rVV10", "program": "dft", "energy_above_hull_meV_per_atom": 34, "magnetic_order": "none"}, "notes_on_the_results": {"notes": ["The crystal has no gap in HSE06, so its defects have no levels.", "The remaining notes are on the crystal's structure and ground state.", "The ground state's bands, in r²SCAN+rVV10, touch or overlap only slightly, and that functional can close a real gap."]}, "run_times": {"this_calculation": ["r²SCAN single point, 2 runs (10 atoms): 11 s (25 k-points) and 34 s (289 k-points) on 4 vCPUs.", "r²SCAN single point with band energies, 2 runs (10 atoms, 169 k-points): 26 s (bands at 88 k-points) and 31 s (bands at 267 k-points) on 16 vCPUs (AMD EPYC).", "r²SCAN single point with band energies, 2 runs (10 atoms, 169 k-points): 23 s (bands at 10 k-points) and 25 s (bands at 7 k-points) on 4 vCPUs (AMD EPYC).", "HSE06 single point with band energies (10 atoms, 49 k-points, bands at 1 k-point): 86 s on 16 vCPUs (AMD EPYC).", "Together these used 44 vCPU-minutes."]}}